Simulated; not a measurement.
{"formula": "NbVS4", "space_group": "Cmm2", "property": "magnetocrystalline anisotropy and orbital moments", "method": {"name": "r²SCAN with spin–orbit coupling, by second variation with a local stand-in for r²SCAN's exchange–correlation kernel in the spins' response", "program": "dft", "known_error": "Our tests hardly cover such a crystal, and so don't give its error."}, "notes": ["Orbital moments are means over a site's atoms, within atomic spheres, in second variation, and positive where parallel to the atom's spin.", "The finest k-mesh has 648 points, with 130 empty bands and a smearing of 0.05 eV.", "The anisotropy is for 0 K, and includes the dipolar energy. We haven't tested the orbital moments against measurements.", "An element's sites are numbered as they come in the structure.", "The remaining notes are on the crystal's structure and ground state.", "Without a U, the gap in r²SCAN+rVV10 of a compound with moments on an open d shell can be several times too narrow.", "r²SCAN+rVV10 can choose the wrong magnetic order, or give one to a crystal that really has none."], "caution": "Some of these results are doubtful; see the notes after them.", "structure": {"cell": {"a": 3.28, "b": 12.338, "c": 5.639}, "sites": [["Nb", "2a", 0, 0, 0], ["V", "2b", 0, 0.5, 0.5026], ["S", "4e", 0, 0.1222, 0.6604], ["S", "4e", 0, 0.3754, 0.1777]], "relaxed_in": "r²SCAN+rVV10", "starting_structure": "a calculated one from the Open Quantum Materials Database"}, "values": {"anisotropy_constant_MJ_per_m3": 0.0027, "anisotropy_energy_meV_per_magnetic_atom": 0.0019, "hard_axis": "b", "direction_is_clear_of_the_known_error": false, "orbital_moments_μB": {"spins along a": {"V": -0.005}, "spins along c": {"V": -0.007}}}, "ground_state": {"method": "r²SCAN+rVV10", "program": "dft", "energy_above_hull_meV_per_atom": 43, "magnetic_order": "antiferromagnetic"}, "notes_on_the_results": {"notes": ["In the calculated order, spins are parallel out to 3.28 Å, and opposed in all of the V–V pairs at 5.64 Å and in all at 6.38 Å. The real crystal's pattern can be another.", "These values may be far off, even in sign, since it is an insulator whose V has 0 of one spin's d orbitals, and none of the other's, over 80% full.", "Spin–orbit coupling is added to the collinear state by second variation. In r²SCAN the spin moments within atomic spheres are Nb ±0.12, V ±1.14, S1 ±0.05 μB. Without spin–orbit coupling, and on a rough k-mesh, the gap is about 0.5 eV.", "The easiest direction comes out as a. Spins along c cost 0.0019 meV per magnetic atom more, and along b, the hardest, 0.3205. The barrier between the first two is K = 0.003 MJ/m³, to within about 0.001 from the k-points and their smearing. K is less than semilocal functionals usually miss by in an insulator, so which direction is easier isn't settled.", "In meV per magnetic atom, the energy along c less that along a is made of −0.0062 from spin–orbit coupling in second variation and +0.0081 from the dipolar fields of every atom's moment, an anion's too (without a sample's shape). Half the change in each element's spin–orbit energy is Nb −0.0013, V −0.0030, S −0.0017. That splits what two elements cause together equally between them, and would add up to the first part if second order were exact.", "The DFT code's own check of how the spins respond is poor here, so second variation may be far off a self-consistent result.", "The remaining notes are on the crystal's structure and ground state.", "The crystal's relaxation moved far from the starting structure."]}, "run_times": {"this_property": ["r²SCAN single point with force-theorem magnetic anisotropy (12 atoms, 81 k-points, spin-polarised): 2.9 min on 4 vCPUs (Intel Xeon).", "r²SCAN single point with force-theorem magnetic anisotropy (12 atoms, 81 k-points, 648-point k-mesh for the non-self-consistent bands, spin-polarised): 3.1 min on 16 vCPUs (Intel Xeon).", "pymatgen, Ewald sums of magnetic dipoles: 1 s on 4 vCPUs (Intel Xeon).", "Together these used 61 vCPU-minutes."]}}